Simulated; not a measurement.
{"material": "amorphous C₈₁H₁₉ at 2.298 g/cm³", "nominal_atomic_percent": {"C": 81.0, "H": 19.0}, "how_its_cells_were_made": "Learned potentials (NEPs) cooled 6 melts of about 116 atoms (starting temperature 4000 K) at 140 K/ps, at the stated density. Of several coolings of each, the amorphous one of lowest energy was annealed by the learned potential PET-MAD. The amorphous ones were 4 from NEP89. VASP, in r²SCAN+rVV10 without spin, then relaxed each glass's atoms at 0 K. Springs hindered gas molecules from forming while it was hot. The density is an input. So fast a quench leaves far more dangling bonds than a real film has, and the composition may really crystallise or unmix.", "cells": 4, "density": {"method": "It's an input.", "g_per_cm3": 2.3}, "pressure": {"method": "The static pressure at that density, in r²SCAN+rVV10 by our DFT code.", "known_error": "It was within 1.5 GPa of VASP's in 19 films. It depends on the quench, and isn't a prediction of a deposited film's stress.", "gpa": 3.3}, "thermal_conductivity": {"method": "Calculated by the harmonic theory of Allen and Feldman, in r²SCAN+rVV10 without spin, by our plane-wave PAW DFT code. That relaxed each cell's atoms again at its volume, to 0.003 eV/Å, and found its force constants by perturbation theory, at 500 eV and the k-point (¼, ¼, ¼). They were interpolated to 4×4×4 wavevectors. The long-ranged forces of the Born charges are left out in every cell, where the filled and empty levels at that k-point, which may be a defect's, lie within 0.5 eV, and the levels there are smeared by 0.05 eV. A mode's diffusivity sums its couplings to the others by the heat flux, and we gave that sum's delta function a Gaussian's standard deviation of 2.6 to 2.8 meV, which is four spacings of the lower half of the modes. The modes have Bose–Einstein statistics, and the structure is frozen at every temperature. Anharmonicity, the long free paths of sound waves, any electrons' heat and a film's interfaces are left out.", "known_error": "It failed its check, and can read far too low. For 17 films of silicon nitride, silicon and carbon at room temperature, it gave a median 0.7 of the measured value, and 0.4 to 1.0 for eight in ten. It told them apart no better than one constant does. Hydrogenated silicon came out at a third of the measured value, and a bulk diamond-like carbon at under a tenth. Three carbon films read 0.8 to 1.5 at room temperature, and 0.4 to 0.9 at 100 K.", "numerical_tests": "In tests on ten networks' cells, more k-points moved the value at 300 K by 1% or less, and the Born charges' forces by up to 3%. Twice the atoms raised silicon's by 11%. VASP's force constants, with our own sum, agreed within about 1% in one cell.", "cautions": ["Some of these results are doubtful; see the notes after them."], "at_300_k_w_per_m_k": 1.58, "its_standard_error_over_the_cells": 0.06, "by_cell_at_300_k_w_per_m_k": {"1": 1.46, "2": 1.69, "3": 1.69, "4": 1.5}, "thermal_diffusivity_at_300_k_mm2_per_s": 0.859, "by_temperature_w_per_m_k": {"100 K": 0.413, "150 K": 0.742, "200 K": 1.06, "250 K": 1.34, "300 K": 1.58, "400 K": 1.94, "500 K": 2.19, "600 K": 2.35}, "notes_on_the_results": {"cautions": ["In every cell, halving or doubling the Gaussian changes the value at 100 K by 17 to 27%."]}}, "minimum_thermal_conductivity": {"method": "Cahill and Pohl's formula, for comparison, with the speeds of sound from Voigt's averages of VASP's r²SCAN+rVV10 elastic constants. For those a learned potential proposed how the ions follow a strain.", "known_error": "For 17 films, the value at 300 K was a median 0.75 of the measured one, and 0.55 to 1.5 for eight in ten. It told them apart no better than one constant does.", "longitudinal_and_transverse_speeds_km_per_s": [12.4, 7.24], "at_300_k_w_per_m_k": 1.9, "at_high_temperature_w_per_m_k": 4.0}, "thermodynamics": {"method": "Our harmonic sums over the same r²SCAN+rVV10 modes of our DFT code, at constant volume.", "known_error": "They weren't checked against measurements. They leave out anharmonicity, expansion, the glass transition and the configurational entropy.", "heat_capacity_j_per_g_k": {"100 K": 0.124, "150 K": 0.27, "200 K": 0.442, "250 K": 0.624, "300 K": 0.804, "400 K": 1.13, "500 K": 1.4, "600 K": 1.6}, "vibrational_entropy_at_300_k_j_per_k_and_mole_of_atoms": 4.74, "zero_point_energy_mev_per_atom": 194.0}, "vibrations": {"method": "Our sums over the same harmonic r²SCAN+rVV10 modes and Allen–Feldman diffusivities of our DFT code, with the cells pooled. A participation ratio is 1 where all atoms share a mode's energy equally.", "known_error": "They weren't checked against measurements. In four cells of various glasses, VASP's wavenumbers agreed within about 5 cm⁻¹ (root mean square). So small a cell describes the lowest band poorly, and overstates a localised mode's participation ratio.", "columns": ["per cent of the modes", "their mean diffusivity in mm²/s", "per cent of the conductivity at 300 K", "their mean participation ratio at Γ"], "by_wavenumber_per_cm": {"0 to 200": [2.6, 1.964, 18.2, 0.32], "200 to 400": [9.5, 1.11, 32.1, 0.43], "400 to 600": [12.8, 0.841, 24.9, 0.45], "600 to 800": [15.5, 0.656, 15.9, 0.45], "800 to 1000": [13.2, 0.497, 6.3, 0.35], "1000 to 1200": [13.5, 0.276, 2.0, 0.3], "1200 to 1400": [15.0, 0.125, 0.6, 0.21], "1400 to 1600": [8.8, 0.053, 0.1, 0.11], "1600 to 1800": [2.8, 0.022, 0.0, 0.05], "2800 to 3000": [0.6, 0.005, 0.0, 0.01], "3000 to 3200": [4.0, 0.002, 0.0, 0.01], "3200 to 3400": [1.7, 0.002, 0.0, 0.01], "3400 to 3600": [0.1, 0.0, 0.0, 0.01]}}, "notes_on_the_results": {"remarks": ["2 of the 6 melts ended with crystallites or stacked layers, and are left out."]}, "run_times": ["r²SCAN+rVV10 relaxation, perturbation theory and Allen–Feldman sums in our DFT code, 4 runs (116 atoms): 363 to 411 s each on 16 vCPUs (AMD EPYC)."]}